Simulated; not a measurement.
{"film": "amorphous Ga–Zn oxide (Ga:Zn = 1:5)", "defect": "an oxygen vacancy", "method": "Plane-wave PAW DFT in VASP 6.6.1, with the potentials In_d, Ga_d_GW, Zn, O and H, at 450 eV, in a periodic amorphous cell of about 72 metal atoms, made self-consistent at the one k-point (¼, ¼, ¼). Each run begins with a rough one in PBEsol, which in a charged cell gives a BRMIX warning, as it starts from neutral atoms. Every run is a single point at a structure that r²SCAN relaxed in our DFT code, in a cell that a learned potential had quenched. A defect's structure is a minimum from a search about one site. It needn't be the lowest there, nor its charge the stable one. The cell has one defect for about 100 O, and a uniform background cancels any charge. Its O are matched to the perfect film's by the least movement, which also names any vacant site, and a distance from the defect is from the nearest of that site and its H. The O K edge is the absorption of X-rays by one O's 1s electron, in the dipole approximation, as the mean of three polarisations. The cell is made self-consistent, without spin, with a whole 1s electron or half of one taken from that O and from the cell, in the meta-GGA r²SCAN or LAK. With that density held, the empty levels are found at four special k-points. A line's energy is its level, plus the cost in total energy of the whole hole in the same functional, plus one constant for each method, which puts crystalline ZnO's highest peak at 537.6 eV, the median of seven published spectra, which span 1.1 eV. Lines are Gaussians, 1 eV wide at half height, and there are no vibrations or excitations of a second electron. Everything is for 528 to 548 eV. The edge is where the cross-section first reaches 0.25 Mb, the mean energy is weighted by it, and a peak is a maximum that stands out by 3% of the highest. An initial-state shift is the depth of r²SCAN's 1s level with no hole, less the mean in the perfect cell. For that, the levels of the half of the atoms that lie furthest from the defect are aligned with the perfect cell's. The O is the hydroxyl's, or at a vacancy the one within 4 Å whose level the vacancy changes most, up or down. It's compared with the O at the same site of the perfect film. A film's spectrum would be the mean over all its O. In, Ga and Zn count as bonded to O within 2.65, 2.35 and 2.5 Å, and to H within 2.45, 2.2 and 2.25, and H to O within 1.3.", "film's_making": "The film is modelled by 7 cubic, periodic and stoichiometric cells of 150 atoms, with no surface and no hydrogen of their own. A learned potential cooled each from a melt, at 30 K/ps from 1,900 to 700 K, at no pressure. Most compositions were cooled more slowly, but those like this one then tend to crystallise. 1 more of this film's cells was dropped for beginning to crystallise. r²SCAN relaxed the cells to zero pressure, though a cube keeps a shear stress of about 1 GPa, and aged them: it put a vacancy (neutral, and +2) or a proton at each O, or a hydride beside each metal atom, relaxed, undid that and relaxed again, and kept any form that was over 0.04 eV lower with no O–O or metal–metal bond. A wider search can still find lower ones. A sputtered or ALD film isn't made so, and its structure may differ.", "known_errors": "At three sites in r²SCAN with a whole hole, a 3×3×3 mesh in place of the four k-points changed the cross-section by 1% on average, and moved the edge and peaks by at most 0.1 eV, though a faint peak can come or go. No larger cell was tried, and no second code has repeated a spectrum.", "lab_check": "Six measured peaks of crystalline β-Ga₂O₃, In₂O₃ and Mg(OH)₂ were compared with our nearest ones. On the scale that we had fixed beforehand, from the highest peaks of ZnO and MgO, r²SCAN's with a whole hole were 1.0 eV off on average, or 30% of the peaks' spacing, which misses our bar of 15%. That matched different peaks of MgO, so after seeing the spectra we set the scale here on ZnO alone. On it the miss is 0.5 eV (15%) with a whole hole in either functional, which is no fresh test. Half a hole does as well on the oxides, but gives no separate first peak in the hydroxide. The heights weren't checked, and we found no measured spectrum of a film like these or of a defect.", "series": "O K edges: oxygen vacancies in amorphous Ga–Zn oxide (Ga:Zn = 1:5)", "cell": {"name": "cell 5, site 128", "atoms_with_no_defect": "Ga12 Zn60 O78", "side_Å": 12.34, "film's_density_g/cm³": 5.27}, "charge": "0", "metals_about_the_vacant_site_in_the_perfect_film": "Zn4", "atoms_within_4_Å_of_the_defect_or_described_below,_by_their_numbers_in_this_cell,_xyz_in_Å": "the vacant site: 0.00 0.00 0.00; Zn 14: -0.77 -0.57 1.16; Zn 42: 1.56 -0.82 -0.31; Zn 62: 0.68 1.73 0.41; Zn 17: -2.16 0.24 -1.18; O 87: -2.52 0.25 0.76; O 80: -0.93 1.04 -2.41; O 111: 2.23 0.10 -1.94; O 122: 0.00 -0.39 2.97; O 93: -0.78 2.60 1.47; O 97: -1.64 -2.40 1.06; Zn 65: 0.69 -0.09 -3.18; Zn 69: 0.24 -3.13 0.88; O 77: 1.41 -2.91 -0.82; O 103: 1.52 2.84 -0.96; O 75: 1.88 2.12 2.08; Zn 46: 0.10 1.63 3.13; Zn 54: 1.91 -1.02 2.81; Zn 18: -2.66 2.21 1.04; Ga 11: 2.92 1.76 -1.41; O 119: -3.03 -1.50 -1.51; O 147: 1.71 -2.73 2.02; O 89: 3.64 -1.29 -0.02; Ga 6: -2.57 -2.98 -0.46", "O": "atom 87", "is": "the most changed O within 4 Å", "neighbours_(and_how_many_O_each_metal_has)": "Zn at 1.97 Å (3 O), Zn at 1.98 Å (4 O), Zn at 1.98 Å (3 O), Zn at 1.98 Å (4 O)", "from_the_defect_Å": 2.65, "in_the_perfect_film": "Zn at 1.93 Å (3 O), Zn at 1.94 Å (4 O), Zn at 1.95 Å (4 O), Zn at 2.15 Å (4 O)", "moved_from_there_Å": 0.25, "initial-state_shift_in_r²SCAN_eV": 0.03, "of_which_the_change_from_the_perfect_film_eV": 0.33, "absorption_in_the_perfect_film": {"cross-section_in_Mb_at_every_0.5_eV_from_528_eV": {"r²SCAN, whole hole": "0.00 0.00 0.00 0.00 0.00 0.01 0.04 0.13 0.30 0.57 0.83 0.91 0.94 0.92 0.76 0.63 0.60 0.68 0.83 0.86 0.79 0.73 0.67 0.57 0.48 0.44 0.47 0.49 0.50 0.59 0.62 0.60 0.52 0.43 0.42 0.43 0.39 0.37 0.38 0.36 0.32", "r²SCAN, half a hole": "0.00 0.00 0.00 0.00 0.01 0.04 0.09 0.17 0.32 0.52 0.71 0.87 1.02 0.99 0.83 0.68 0.68 0.83 0.94 0.95 0.92 0.86 0.80 0.71 0.62 0.61 0.62 0.59 0.65 0.69 0.72 0.70 0.59 0.55 0.57 0.51 0.47 0.48 0.45 0.40 0.36", "LAK, whole hole": "0.00 0.00 0.00 0.00 0.00 0.02 0.07 0.19 0.40 0.66 0.85 0.87 0.88 0.82 0.67 0.58 0.58 0.67 0.80 0.81 0.76 0.71 0.63 0.54 0.46 0.42 0.45 0.47 0.49 0.58 0.62 0.58 0.49 0.40 0.41 0.41 0.37 0.36 0.36 0.34 0.31"}, "peaks_in_eV_(and_Mb)": {"r²SCAN, whole hole": "534.2 (0.95), 537.3 (0.86), 542.9 (0.62)", "r²SCAN, half a hole": "534.2 (1.04), 537.4 (0.96), 543.2 (0.73)", "LAK, whole hole": "534.0 (0.88), 537.3 (0.83), 542.9 (0.62)"}, "edge_eV": {"r²SCAN, whole hole": 531.87, "r²SCAN, half a hole": 531.8, "LAK, whole hole": 531.66}, "mean_energy_eV": {"r²SCAN, whole hole": 538.84, "r²SCAN, half a hole": 539.1, "LAK, whole hole": 538.75}}, "absorption_with_the_defect": {"cross-section_in_Mb_at_every_0.5_eV_from_528_eV": {"r²SCAN, whole hole": "0.00 0.00 0.00 0.00 0.00 0.01 0.04 0.14 0.36 0.60 0.83 0.88 0.76 0.70 0.70 0.67 0.59 0.59 0.75 0.92 0.99 0.91 0.76 0.65 0.58 0.48 0.41 0.41 0.43 0.50 0.53 0.50 0.49 0.45 0.41 0.41 0.41 0.41 0.42 0.41 0.36", "r²SCAN, half a hole": "0.00 0.00 0.00 0.00 0.01 0.04 0.11 0.25 0.40 0.58 0.76 0.83 0.80 0.79 0.78 0.70 0.62 0.70 0.86 0.99 1.12 1.09 0.94 0.81 0.70 0.61 0.56 0.53 0.57 0.62 0.63 0.63 0.58 0.52 0.51 0.49 0.48 0.51 0.50 0.45 0.40", "LAK, whole hole": "0.00 0.00 0.00 0.00 0.00 0.01 0.06 0.20 0.44 0.68 0.86 0.81 0.69 0.66 0.66 0.61 0.54 0.57 0.75 0.91 0.98 0.87 0.70 0.60 0.55 0.45 0.38 0.38 0.42 0.49 0.52 0.49 0.47 0.43 0.41 0.41 0.41 0.40 0.41 0.39 0.35"}, "peaks_in_eV_(and_Mb)": {"r²SCAN, whole hole": "533.3 (0.90), 538.0 (0.99), 542.9 (0.53)", "r²SCAN, half a hole": "533.5 (0.83), 538.1 (1.13), 543.3 (0.63), 546.7 (0.51)", "LAK, whole hole": "533.1 (0.87), 538.0 (0.98), 542.9 (0.52)"}, "edge_eV": {"r²SCAN, whole hole": 531.77, "r²SCAN, half a hole": 531.5, "LAK, whole hole": 531.61}, "mean_energy_eV": {"r²SCAN, whole hole": 538.9, "r²SCAN, half a hole": 539.1, "LAK, whole hole": 538.82}}, "change_from_the_perfect_film_eV": {"edge": {"r²SCAN, whole hole": -0.1, "r²SCAN, half a hole": -0.3, "LAK, whole hole": -0.05}, "mean energy": {"r²SCAN, whole hole": 0.06, "r²SCAN, half a hole": -0.01, "LAK, whole hole": 0.07}}, "run_times": ["r²SCAN ground state, with core levels and field gradients, in VASP, 2 runs (149 to 150 atoms): 395 to 551 s each on 16 vCPUs (AMD EPYC).", "r²SCAN single point with a core hole, and its absorption at that density, in VASP, 2 runs (149 to 150 atoms): 1,263 to 1,304 s each on 16 vCPUs (AMD EPYC, Intel Xeon).", "r²SCAN single point with half a core hole, and its absorption at that density, in VASP, 2 runs (149 to 150 atoms): 1,193 to 1,792 s each on 16 vCPUs (Intel Xeon).", "LAK single point with a core hole, and its absorption at that density, in VASP, 2 runs (149 to 150 atoms): 1,199 to 1,737 s each on 16 vCPUs (Intel Xeon).", "LAK ground state, with core levels and field gradients, in VASP, 2 runs (149 to 150 atoms): 449 to 574 s each on 16 vCPUs (AMD EPYC, Intel Xeon)."]}